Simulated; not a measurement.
{"formula": "Y2In9Sn", "space_group": "P4/mmm", "property": "orbital make-up of the electronic states", "method": {"name": "r²SCAN, with Löwdin's projections of the states", "program": "our DFT code", "known_error": "In our tests on 61 crystals, our DFT code and VASP agreed within 0.05 eV on a centre and 1 point on a share nine times in ten, but another choice of orbitals often changes a share by 10 to 60% of itself, and typically moves a centre by 0.1 eV, or by 0.3 for an early metal's d and 0.7 for a metal's p."}, "notes": ["Our DFT code projects the states on free atoms' orbitals, made orthogonal by Löwdin's method, and our own script averages over energy, so counts and shares are approximate.", "A shell's centre is the mean energy of the middle 80% of its filled states, over all its element's atoms, and its marks are the means around their 10% and 90% points. Its count includes its share of the bonds, so a formally empty shell has one too.", "Energies are from the Fermi level, and states are counted down to −17 eV. A shell may have gaps between its marks, so its centre is a mean and needn't be a level. Weight in a distant band can pull a mark far out, and the centre too.", "Densities of states are of both spins, and are converged to about 5%, except beside narrow peaks and in dips. Those at the Fermi level are averaged over about 0.1 eV, so beside a steep edge they take in its tail.", "The rest of the states lies in shells that aren't named, such as most elements' outer s, or in no orbital, as between the atoms. Most metals' empty p shells aren't projected on, so their neighbours' counts and shares take in part of that weight.", "The d shell of Y is wide enough to take in part of the neighbours' states, so its weight in the filled states and at the Fermi level can be too high.", "These states are calculated without spin–orbit coupling, which would split In 5p and Sn 5p.", "The remaining notes are on the crystal's structure and ground state.", "r²SCAN puts grey tin, the reference for Sn, about 0.1 eV per atom too far below white tin, the metal (against the real difference in Mehl et al., arXiv:2010.07168). So a metal's formation energy can be about 0.1 eV too high for each Sn atom, as our fit to measured intermetallics also finds, with a wide scatter. That changes its energy above the hull only where elemental Sn is a competing phase."], "structure": {"cell": {"a": 4.636, "c": 14.115}, "sites": [["Y", "2g", 0, 0, 0.3392], ["In", "1c", 0.5, 0.5, 0], ["In", "2e", 0, 0.5, 0.5], ["In", "2h", 0.5, 0.5, 0.3364], ["In", "4i", 0, 0.5, 0.1695], ["Sn", "1a", 0, 0, 0]], "relaxed_in": "r²SCAN", "starting_structure": "a calculated one from the Alexandria database"}, "values": {"filled_shells": {"Y 4d": {"electrons_per_atom": 2.3, "centre_eV": -2.23, "lower_mark_eV": -5.8, "upper_mark_eV": -0.4}, "In 5s": {"electrons_per_atom": 1.2, "centre_eV": -5.14, "lower_mark_eV": -8.5, "upper_mark_eV": -1.4}, "In 5p": {"electrons_per_atom": 1.9, "centre_eV": -3.33, "lower_mark_eV": -7.8, "upper_mark_eV": -0.7}, "Sn 5s": {"electrons_per_atom": 1.6, "centre_eV": -6.37, "lower_mark_eV": -9.7, "upper_mark_eV": -1.5}, "Sn 5p": {"electrons_per_atom": 2.2, "centre_eV": -3.48, "lower_mark_eV": -7.5, "upper_mark_eV": -0.6}}, "states_at_the_fermi_level_per_eV_per_atom": 0.46, "mean_states_per_eV_per_atom_in_ranges_from_the_fermi_level": {"−1.5 to 0 eV": 0.47, "−0.3 to 0 eV": 0.47, "0 to 0.3 eV": 0.49, "0 to 1.5 eV": 0.48}, "shares_at_the_fermi_level_percent": {"In 5p": 47, "Y 4d": 22, "In 5s": 19, "Sn 5p": 8, "Sn 5s": 1, "the rest": 4}, "states_at_the_fermi_level_per_eV_per_atom_of_its_element": {"Y 4d": 0.61, "In 5s": 0.11, "In 5p": 0.28, "Sn 5s": 0.073, "Sn 5p": 0.42}}, "ground_state": {"method": "r²SCAN", "program": "our DFT code", "energy_above_hull_meV_per_atom": 59, "magnetic_order": "none"}, "notes_on_the_results": {"notes": ["Within 1.5 eV of the Fermi level the density of states, per eV and atom and averaged over about 0.1 eV, is highest (0.62) at the upper end of that range. Within 1.5 eV of the Fermi level it is lowest (0.38) at −0.50 eV."]}, "run_times": {"this_property": ["Our DFT code, r²SCAN single point with density of states (12 atoms, 192 k-points, 980-point k-mesh for the density of states): 21 s on 16 vCPUs (AMD EPYC)."]}}